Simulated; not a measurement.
{"formula": "SrZnSb", "space_group": "C2/m", "property": "electric field gradients and quadrupole couplings", "method": {"name": "r²SCAN+rVV10", "program": "dft", "known_error": "In our tests on 74 crystals, 83 quadrupole couplings of various elements lay typically 10% from the measured ones, and within 25% four times in five, though small ones can be far off."}, "notes": ["The gradients are for atoms at rest. Vzz is the tensor's principal value of largest size. A coupling is the size of eQVzz/h, for the isotope's tabulated quadrupole moment Q (Stone, IAEA, INDC(NDS)-0833, 2021).", "Spin–orbit coupling is left out, which can move the gradients at and beside Sb. In our tests it moved some heavy elements' by next to nothing, and Bi's in Bi₂Se₃ by over half.", "The remaining notes are on the crystal's structure and ground state.", "Without spin–orbit coupling, a narrow gap in r²SCAN+rVV10 of a compound of Sb, Te, Hg or Tl can be too wide as well as too narrow."], "caution": "Some of these results are doubtful; see the notes after them.", "structure": {"cell": {"a": 11.036, "b": 4.645, "c": 6.903, "beta": 99.2}, "sites": [["Sr", "4i", 0.122, 0, 0.2694], ["Zn", "4i", 0.3976, 0, 0.0644], ["Sb", "4i", 0.1731, 0, 0.7631]], "relaxed_in": "r²SCAN+rVV10", "starting_structure": "a calculated one from the Alexandria database"}, "values": {"sites": {"Sr": {"Vzz_1e21_V_per_m2": 1.94, "asymmetry": 0.84, "isotope": "87Sr", "quadrupole_coupling_size_MHz": 14.3, "highest_NQR_line_MHz": 2.25}, "Zn": {"Vzz_1e21_V_per_m2": 4.81, "asymmetry": 0.73, "isotope": "67Zn", "quadrupole_coupling_size_MHz": 14.2, "highest_NQR_line_MHz": 3.93}, "Sb": {"Vzz_1e21_V_per_m2": 7.38, "asymmetry": 0.41, "Vzz_axis": "along b", "isotope": "121Sb", "quadrupole_coupling_size_MHz": 96.9, "highest_NQR_line_MHz": 28.2}}}, "ground_state": {"method": "r²SCAN+rVV10", "program": "dft", "energy_above_hull_meV_per_atom": 90, "magnetic_order": "none"}, "notes_on_the_results": {"notes": ["By Löwdin's projections, Sb's p orbital along the axis of Vzz holds 1.40 electrons, and the two across it 1.41 each on average. These counts move charge from anions to cations, so they compare only between sites with like neighbours, and to about 0.03 electron. In our tests an imbalance of under 0.2 electron followed the gradient poorly.", "Where the asymmetry is near 1, Vzz's sign and axis say little."]}, "run_times": {"this_property": ["r²SCAN+rVV10 single point with electric field gradients (6 atoms, 240 k-points): 20 s on 4 vCPUs (AMD EPYC).", "r²SCAN+rVV10 single point (6 atoms, 240 k-points): 17 s on 4 vCPUs (AMD EPYC).", "Together these used 2.5 vCPU-minutes."]}}